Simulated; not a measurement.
{"formula": "Ca4As3", "space_group": "Pbam", "property": "point defect", "of": {"defect": "Se on As's site", "site": ["As", "8i", 0.1631, 0.1763, 0.2335]}, "method": {"name": "HSE06 supercell at one k-point, with the atoms held where r²SCAN+rVV10 left them after a search in PBEsol, and corrected for its size", "program": "VASP 6.6.1, with our DFT code for the band gap and the permittivities, and pydefect 0.10.1 for the correction"}, "notes": ["Charges from +1 to −1 were calculated, in a supercell of 56 atoms whose images lie 10.3 Å apart. There, at one mean-value k-point, away from Γ, VASP relaxed twelve defect structures with PBEsol, and then, with r²SCAN+rVV10, the best at each charge that the defect held. A relaxation stops, often at its first step in the second functional, once it is predicted to gain under 4 meV more in the first or 8 meV in the second, and that gain is counted. One that runs out of steps may have up to 50 meV left. The size correction (after Kumagai and Oba) uses a static permittivity of 18 to 24 by axis. Of three sites it is on the one that is lowest at a charge of +1, by 0.03 and 1.31 eV in PBEsol. Its other charges were started only there, and on another site its levels may differ. Of the five sites that As has, only three were calculated.", "Only the nearest neighbours are listed, so longer bonds may be left out."], "caution": "Some of these results are doubtful; see the notes after them.", "structure": {"cell": {"a": 11.48, "b": 12.018, "c": 10.346}, "sites": [["Ca", "4e", 0, 0, 0.1852], ["Ca", "4g", 0.1014, 0.2929, 0], ["Ca", "4g", 0.2261, 0.5766, 0], ["Ca", "4h", 0.1247, 0.1365, 0.5], ["Ca", "8i", 0.0938, 0.7357, 0.2725], ["Ca", "8i", 0.1762, 0.4338, 0.3235], ["As", "4f", 0, 0.5, 0.1218], ["As", "4g", 0.1394, 0.8571, 0], ["As", "4h", 0.0388, 0.5975, 0.5], ["As", "4h", 0.1354, 0.8864, 0.5], ["As", "8i", 0.1631, 0.1763, 0.2335]], "relaxed_in": "r²SCAN+rVV10", "starting_structure": "a measured one from the Crystallography Open Database"}, "values": {"host_band_gap_eV": 1.13, "stable_charges": [1, 0], "further_charges_may_be_stable": true, "transition_levels": [{"charges": "+1/0", "above_valence_band_eV": 1.03, "below_conduction_band_eV": 0.09}]}, "ground_state": {"method": "r²SCAN+rVV10", "program": "our DFT code", "energy_above_hull_meV_per_atom": 0, "magnetic_order": "none"}, "notes_on_the_results": {"notes": ["VASP then ran HSE06 on two of the defect's structures and on the perfect cell, with the atoms held. Those are the states that were stable in r²SCAN or might become so, and the hybrid hasn't tested any other charge. The valence-band top is the perfect cell's highest level, moved by r²SCAN's step from its k-point to the true top, and the gap of 1.1 eV is HSE06's by our DFT code.", "As the Fermi level rises through the gap, the defect's charge goes from +1 to 0. (+1/0) lies 1.03 eV above the valence-band top and 0.09 eV below the conduction-band bottom. No negative state was found to be stable in the gap (but no starting structure put a second electron into the first one's distortion).", "Counting from the valence-band top, the study from r²SCAN+rVV10's energies, in the same gap, has (+1/0) at 0.84 eV. That study's energy at a charge of 0 isn't plain r²SCAN's, whose self-interaction tends to spread a carrier. The trapped electron's energy is taken from its orbital, as calculated in the same structure without that carrier.", "At a charge of +1, it has 7 Ca at 2.86 to 3.34 Å, where As had 7 Ca at 2.83 to 3.24 Å. At a charge of 0, with one unpaired electron and 71% of the atoms' spin on two As, it has 7 Ca at 2.86 to 3.31 Å, where As had 7 Ca at 2.83 to 3.24 Å.", "At a charge of −1 the extra electrons spread widely from each of the search's usual starting structures that settled in PBEsol, whose conduction band lies too low. So four distorted starting structures were relaxed again at a k-point where that band lies 0.44 eV higher. None gave a settled structure with those electrons localised in the gap. A DX centre isn't ruled out.", "The remaining notes are on the crystal's structure and ground state.", "An estimate puts this formula's other structure higher. It rests on a stored DFT result in ABINIT's r²SCAN, shifted by a fit to the scale of our DFT code's r²SCAN+rVV10. Only the shift depends on a structure that a learned potential relaxed.", "At its size, the gap in r²SCAN+rVV10 is typically 20 to 40% too narrow, by our tests, and can be under half the real one."], "on_the_method": {"known_error": "Twenty donors' levels were 0.13 eV from measured ones on average, but the eight deeper than 0.1 eV were 0.3 off and the worst 1.2."}}, "run_times": {"this_property": ["Our DFT code, r²SCAN single point (56 atoms, 8 k-points): 45 s on 4 vCPUs (AMD EPYC).", "Our DFT code, r²SCAN single point (56 atoms, 36 k-points): 40 s on 16 vCPUs (AMD EPYC).", "Our DFT code, r²SCAN single point with band energies, 2 runs (56 atoms, 3×3×3 k-mesh): 30 s (bands at 8 k-points) and 70 s (bands at 42 k-points) on 16 vCPUs (AMD EPYC).", "Our DFT code, r²SCAN single point with band energies (56 atoms, 3×3×3 k-mesh, bands at 4 k-points): 80 s on 4 vCPUs (Intel Xeon 6975P-C).", "Our DFT code, HSE06 single point with band energies (56 atoms, 4 k-points, bands at 1 k-point): 35 min on 32 vCPUs (Intel Xeon).", "Our DFT code, r²SCAN DFPT Γ-point phonons, permittivity and Born charges with their ground state (56 atoms, 3×3×3 k-mesh, further k-points of its own for the field's response): 28 s on one H100 GPU.", "pydefect, finite-size charge corrections, 17 runs: 2 to 4 s each on 4 vCPUs, summing to 41 s.", "Its runs, timed or not, include those on the perfect crystal, and the semilocal search for the defect's structures."]}}